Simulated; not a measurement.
{"formula": "DyZn12", "space_group": "I4/mmm", "property": "electron–phonon coupling and superconductivity", "method": {"name": "Harmonic phonons and their coupling to the electrons by linear response in r²SCAN, without spin–orbit coupling, and then the isotropic Eliashberg equations, with an assumed μ* of 0.13, the conventional value (arXiv:cond-mat/9604124), which we take at the phonons' root mean square energy", "program": "our DFT code", "known_error": "In our tests on 39 superconductors it gave 0.3 to 5.5 times the measured transition temperature, and typically 1.3 times, on 20 its λ was typically 1.5 times the value inferred from experiment, and a few metals that hardly superconduct, or don't, got transitions of up to 12 K, but no crystal in those tests has 4f moments."}, "notes": ["The mesh of phonons stands for a supercell 15 Å wide. The electrons' smearing of 0.4 eV, with which the phonons were calculated, can hide a weak charge-density wave. For the sums over the Fermi surface, the phonons and their coupling were interpolated onto a much denser mesh.", "The 4f moments of Dy, which would break the pairs and could remove any transition, are left out.", "A transition temperature of zero means that none was found down to 0.1 K.", "The remaining notes are on the crystal's structure and ground state.", "Dy is calculated as trivalent, with its 4f electrons held in the core, so their moment and levels are left out. Its PAW file is pslibrary's, regenerated with an added f projector that was set by agreement with VASP."], "caution": "Some of these results are doubtful; see the notes after them.", "structure": {"cell": {"a": 8.745, "c": 5.115}, "sites": [["Dy", "2a", 0, 0, 0], ["Zn", "8f", 0.25, 0.25, 0.25], ["Zn", "8i", 0.3544, 0, 0], ["Zn", "8j", 0.2823, 0.5, 0]], "relaxed_in": "r²SCAN", "starting_structure": "a calculated one from the Materials Project"}, "values": {"electron_phonon_coupling_lambda": 0.28, "lambda_by_the_element_that_moves": {"Dy": 0.02, "Zn": 0.26}, "three_lowest_branches_share_of_lambda_percent": 20, "most_strongly_coupled_share_of_the_zone_that_gives_half_of_lambda_percent": 45, "superconducting_temperature_without_4f_moments_K": 0.0, "superconducting_temperature_at_other_mu_star_without_4f_moments_K": {"0.10": 0, "0.16": 0}, "superconducting_temperature_anisotropic_without_4f_moments_K": 0.0, "sommerfeld_coefficient_with_phonon_enhancement_mJ_per_K2_per_mol_of_formula_units": 6.7, "states_of_both_spins_at_fermi_level_per_eV_per_atom": 0.17, "plasma_energy_eV": 5.9, "root_mean_square_fermi_speed_1e6_m_per_s": 1.08, "coupling_weighted_logarithmic_mean_phonon_energy_meV": 13, "coupling_weighted_root_mean_square_phonon_energy_meV": 15, "lambda_times_mean_square_phonon_energy_meV2": 65, "phonon_energy_below_which_half_of_lambda_lies_meV": 12, "highest_phonon_energy_meV": 35}, "ground_state": {"method": "r²SCAN", "program": "our DFT code", "energy_above_hull_meV_per_atom": 0, "magnetic_order_without_4f_moments": "none"}, "notes_on_the_results": {"notes": ["With an eighth of the points on the mesh for the Fermi surface, λ comes out within 1%. The full mesh's density of states is within 3% of the converged one. The phonons' own mesh wasn't refined. The phonons were calculated directly at none of the wavevectors that would double the primitive cell, so an instability there could be missed."]}, "run_times": {"this_property": ["Our DFT code, r²SCAN single point, 2 runs (13 atoms): 7 s (45 k-points) and 19 s (500 k-points) on 4 vCPUs (AMD EPYC).", "Our DFT code, r²SCAN relaxation (13 atoms, 180 k-points, 5 steps): 11 s on 16 vCPUs (AMD EPYC).", "Our DFT code, r²SCAN DFPT electron–phonon coupling with its ground state, Boltzmann resistivity and Eliashberg equations (13 atoms, 6×6×6 k-mesh, 3×3×3 q-mesh, 16×16×16 fine k- and q-mesh): 35 min on 60 vCPUs (Intel Xeon).", "Together these used 35 vCPU-hours."]}}